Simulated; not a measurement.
{"step": "RuO3* → RuO2* + O*", "covered_by": "O*, 10 in the cell, or 9.8 a nm²", "face": "Ru(0001)", "about": "Part of a network of reactions for the thermal atomic layer deposition of Ru on itself. The slab was cut from the crystal at rev-vdW-DF2's lattice (a = 2.711, c = 4.276 Å), and is 6.4 Å thick, with its lowest 50% of atoms held. In rev-vdW-DF2's tests of this slab with Cl, CO and an adatom, a finer k-mesh than the energies' moved an energy of adsorption by up to 0.01 eV (0.5%), a wider cell (where the site was the same) by 0.01 eV (0.6%), and more held layers by 0.07 eV (3.3%), where the percentages are of those energies' mean size.", "method": "Plane-wave PAW DFT in our DFT code. rev-vdW-DF2 made the structures and vibrations, from starts that learned potentials proposed, and r²SCAN+rVV10, optB88-vdW and RPBE are single points on those structures. optB88-vdW is close kin to rev-vdW-DF2, so their agreement shows little. RPBE has no dispersion, so it binds large fragments too weakly, to the slab and to each other. A star marks what is adsorbed. Energies are electronic, with no zero-point energy unless they say so. PET-MAD ran with D3 dispersion. The slab is Ru64, with its lowest 32 atoms held, in a cell of 1.02 nm² by 22.5 Å, with a dipole correction. Its k-mesh is 2×2 shifted for structures and 3×3 shifted for energies, which are extrapolated from a Gaussian smearing of 0.2 eV. Each energy had a search for lower electronic states. rev-vdW-DF2's also tested for a magnet, and the other methods have spin only where it found one. In a bond or a structure the slab's atoms are marked (s) and the layer's (l), and z is from the slab's highest atom under the layer alone. Atoms count as bonded within 1.22 times the sum of their covalent radii plus 0.1 Å, and hollows of different stacking aren't told apart. Wavenumbers are with the slab held still, so by the reduced mass the stretch of a bond to one of its atoms is too low, by up to about half where that atom is much the lighter. The layer is held still too, so the stretch of a heavy atom's bond to one of its light atoms can be several times too low. The layer's copies are spectators, and whatever the equation names is added to them. Every structure has that same count, which stay whole on the slab but are arranged anew, and its energy is taken against the layer alone, as its own search arranged it, which needn't be the lowest way. What is added can squeeze the spectators into the rest of a small cell, which can cost more than on a wide face at this coverage. Only a metal atom that is added, bare or in a complex, may bond to spectators, and not if one of its ligands is their like. Any other bond to one counts as another species, and so as another step. Whether such a layer would form, or last at a process's temperature, isn't tested here. Each reactant and product is at its lowest found, in a cell of its own with the whole layer.", "the_layer_alone_in_rev-vdW-DF2": {"copies_by_their_bonds": {"O to 3 Ru": 10}}, "search": "The learned potential PET-MAD began 18 scans and 40 guesses with the bonds half made, tried tops in 64 further arrangements of the spectators, and refined the lowest. DFT tried 3 of its lowest paths, and a lower one may exist. Moves between sites, of the spectators too, are taken to be faster than the step.", "known_errors": ["Against 15 barriers of small molecules on Ru, Rh, Ir and NiAl, derived from measurements (three are those of functionals that match molecular beams, one of them RPBE), the mean absolute error was 0.41 eV (46% of the mean size) in rev-vdW-DF2, 0.50 (55%) in r²SCAN+rVV10, 0.35 (39%) in optB88-vdW and 0.16 (18%) in RPBE. On average rev-vdW-DF2 put the 7 from the gas 0.56 eV (77%) too low, the 5 splittings on the surface 0.29 eV (31%) too low and the 3 recombinations 0.28 eV (22%) too high. In rev-vdW-DF2, 29 differences between them of over 0.2 eV (0.87 on average) were 58% off, and 86% had the right sign. So rev-vdW-DF2 missed our pass mark (0.2 eV and 25%, with differences under 50% off and 85% right in sign). RPBE met it. Trends between faces are barely tested. No measured case had a halogen, a precursor or a large ligand, or was on Mo or a silicide.", "In all 26 whole reactions that were checked against tabulated enthalpies (of metal halides, carbonyls and RuO₄), all four methods put the way from the gaseous precursor to the film too far uphill, by a mean 1.6 to 1.9 eV a molecule (47% to 57% of the mean size). Their spread doesn't show this error, and how it's shared among the steps is unknown.", "That check is of clean faces. Among spectators only two values were checked, water's binding among O on Ru and CO's barrier to burning among O on Rh (with 0.44 of a layer, against the measured 0.5), and the mean absolute error was 0.18 eV (20% of the mean size) in rev-vdW-DF2, 0.33 (37%) in r²SCAN+rVV10, 0.18 (21%) in optB88-vdW and 0.27 (30%) in RPBE. These are too few for a pass.", "A lower arrangement may exist. A fragment that is no step's reactant has seldom had such a start.", "Of 161 random states and tops on covered faces, a search twice as long from another seed found one lower by over 0.1 eV for 29 (18%), by 1.12 eV at most, and only a higher one for 25. It found one for 1 of the 2 that had none.", "In 14 random cases with no spin in the narrower cells, VASP's r²SCAN+rVV10 gave the saddles' heights over their two ends within 0.008 eV of this program's on average (1.0% of their mean size), and 0.04 eV at worst."], "outcome": "The top is a saddle that was converged on DFT's forces, with a negative curvature along its mode. DFT relaxations from its two sides gave the structures before and after it. Those could stop at 0.05 eV/Å, so either may be a shelf and no true minimum.", "top_above_the_reactants_eV": {"covered": {"rev-vdW-DF2": 0.46, "r²SCAN+rVV10": 0.49, "optB88-vdW": 0.47, "RPBE": 0.38, "range": "0.11 eV, 24% of their mean size (0.03 eV without RPBE)"}, "clean": {"rev-vdW-DF2": 0.35, "r²SCAN+rVV10": 0.37, "optB88-vdW": 0.34, "RPBE": 0.48}}, "top_above_the_free_molecule_eV": {"covered": {"rev-vdW-DF2": -2.83, "r²SCAN+rVV10": -3.47, "optB88-vdW": -2.78, "RPBE": -1.26, "range": "2.21 eV, 85% of their mean size (0.69 eV without RPBE)", "signs": "agree"}, "clean": {"rev-vdW-DF2": -4.58, "r²SCAN+rVV10": -5.23, "optB88-vdW": -4.53, "RPBE": -3.08}}, "top_above_the_products_eV": {"covered": {"rev-vdW-DF2": 0.72, "r²SCAN+rVV10": 0.68, "optB88-vdW": 0.69, "RPBE": 0.84, "range": "0.16 eV, 22% of their mean size (0.04 eV without RPBE)"}, "clean": {"rev-vdW-DF2": 1.1, "r²SCAN+rVV10": 1.21, "optB88-vdW": 1.1, "RPBE": 0.88}}, "reaction_energy_eV": {"covered": {"rev-vdW-DF2": -0.26, "r²SCAN+rVV10": -0.2, "optB88-vdW": -0.23, "RPBE": -0.46, "range": "0.26 eV, 90% of their mean size (0.06 eV without RPBE)", "signs": "agree"}, "clean": {"rev-vdW-DF2": -0.76, "r²SCAN+rVV10": -0.84, "optB88-vdW": -0.76, "RPBE": -0.4}}, "rise_of_the_top_from_the_clean_face_eV": {"rev-vdW-DF2": 1.76, "r²SCAN+rVV10": 1.76, "optB88-vdW": 1.75, "RPBE": 1.82, "range": "0.07 eV, 4% of their mean size (0.01 eV without RPBE)", "signs": "agree"}, "rates": {"about": "By transition-state theory, at kT/h over the highest in free energy of the top and the two sides, with no tunnelling, diffusion or count of equivalent paths. Where two fragments meet, a constant is per site, and is to be multiplied by both coverages. The adsorbate's atoms vibrate harmonically on a rigid slab, with imaginary modes and those under 50 cm⁻¹ raised to that, which understates the entropy of what is loosely bound. They leave out the layer's own vibrations and the entropy of its arrangements.", "°C": [200, 300, 400], "forward": {"rev-vdW-DF2_zero_point_change_to_the_top_eV": -0.03, "rev-vdW-DF2_prefactor_over_the_top_at_300_°C_per_s": "1.7e+13", "log10_rate_constant_per_s": {"rev-vdW-DF2": [8.7, 9.5, 10.1], "r²SCAN+rVV10": [8.3, 9.2, 9.9], "optB88-vdW": [8.6, 9.4, 10.0], "RPBE": [9.5, 10.2, 10.7], "range": [1.2, 1.0, 0.8], "range_without_RPBE": [0.4, 0.3, 0.2]}}, "backward": {"rev-vdW-DF2_zero_point_change_to_the_top_eV": -0.02, "rev-vdW-DF2_prefactor_over_the_top_at_300_°C_per_s": "6.6e+12", "log10_rate_constant_per_s": {"rev-vdW-DF2": [5.4, 6.7, 7.6], "r²SCAN+rVV10": [5.8, 7.0, 7.9], "optB88-vdW": [5.7, 6.9, 7.8], "RPBE": [4.1, 5.7, 6.8], "range": [1.7, 1.3, 1.1], "range_without_RPBE": [0.4, 0.3, 0.3]}}, "from_the_gas": {"about": "Of an ideal gas that is trapped at every collision, and then either leaves or takes this step, on 15 sites a nm². It assumes a free way to where the path begins, which may be a ready hole in the layer, so the real chance may be orders of magnitude lower.", "collisions_per_site_and_s_at_10_Pa": [6600.0, 6000.0, 5500.0], "log10_chance_per_collision_if_the_way_in_is_free": {"rev-vdW-DF2": [0.0, 0.0, 0.0], "r²SCAN+rVV10": [0.0, 0.0, 0.0], "optB88-vdW": [0.0, 0.0, 0.0], "RPBE": [0.0, 0.0, 0.0], "range": [0.0, 0.0, 0.0], "range_without_RPBE": [0.0, 0.0, 0.0]}}}, "in_rev-vdW-DF2": {"apart": {"RuO3*": "Ru to 3 Ru; O to 1 Ru (×3)", "RuO2*": "Ru to 3 Ru; O to 1 Ru", "O*": "O to 3 Ru"}, "along_the_path": {"before": {"eV_against_the_top_on_the_structures_mesh": -0.14, "parting_Ru1–O3_Å": 1.94, "bonded": "Ru to 3 Ru; O to 2 Ru; O to 1 Ru"}, "top": {"eV_against_the_top_on_the_structures_mesh": 0.0, "parting_Ru1–O3_Å": 2.22, "bonded": "Ru to 3 Ru; O to 3 Ru; O to 1 Ru"}, "after": {"eV_against_the_top_on_the_structures_mesh": -0.27, "parting_Ru1–O3_Å": 2.8, "bonded": "Ru to 3 Ru; O to 3 Ru; O to 1 Ru"}}, "at_the_top": {"bonds_to_the_slab_Å": {"Ru1–Ru(s)": [2.5, 2.63, 2.9], "O3–Ru(s)": [1.97, 2.08, 2.33], "O4–Ru(s)": [1.98]}, "own_bonds_Å": {"Ru1–O2": 1.67, "Ru1–O3": 2.22, "Ru1–O4": 1.83}, "bader_charge_e": -0.88, "bader_charges_e": {"Ru1": 1.3, "O2": -0.58, "O3": -0.82, "O4": -0.77}, "work_function_eV": {"the_layer_alone": 6.38, "with_it": 6.39}, "wavenumbers_cm-1": "219i 85 94 135 151 208 246 340 439 527 642 944", "to_the_nearest_spectators_Å": ["O3–O(l) 2.83", "O3–O(l) 2.89", "Ru1–O(l) 3.00"], "structure_Å": "Ru1 0.00 0.00 2.06; O2 -0.80 0.82 3.27; O3 -0.72 -1.97 1.32; O4 1.69 -0.68 1.86; Ru(s) -0.98 -0.67 -0.14; Ru(s) 1.78 -0.74 -0.11; Ru(s) 0.33 1.56 -0.04; Ru(s) -2.30 -3.04 -0.01; Ru(s) 0.43 -3.02 -0.06; O(l) 0.43 -4.55 1.21; O(l) -3.60 -2.22 1.23; O(l) 1.71 2.29 1.16"}}, "doubts": ["The barrier to getting through the layer from the gas has no estimate here, and may be what limits this step."], "run_times": ["a search for a fragment's layers with the learned potential PET-MAD (82 atoms): 707 s on 16 vCPUs (AMD EPYC).", "anneals by molecular dynamics, and relaxations with a learned potential, and not DFT (74 atoms): 107 s on one shared H100.", "relaxations with a learned potential, and not DFT (74 atoms): 1 s on one shared H100.", "rev-vdW-DF2 relaxation of a slab in our DFT code, 4 runs (74 atoms): 36 to 42 s each on 16 vCPUs (AMD EPYC).", "rev-vdW-DF2 single point on a slab in our DFT code, with a search for lower electronic states, 3 runs (74 to 78 atoms): 18 to 1,122 s each on 16 vCPUs (AMD EPYC, Intel Xeon).", "a search for a fragment's poses with the learned potential PET-MAD (68 atoms): 134 s on 16 vCPUs (AMD EPYC).", "a search for a step's saddles with the learned potential PET-MAD, 2 runs (68 to 78 atoms): 539 to 662 s each on 16 vCPUs (AMD EPYC).", "a search for a fragment's poses among spectators with the learned potential PET-MAD (78 atoms): 199 s on 16 vCPUs (AMD EPYC).", "rev-vdW-DF2 search for a saddle and its ends in our DFT code, with the learned potential PET-MAD choosing the steps (78 atoms): 1,857 s on 16 vCPUs (AMD EPYC).", "r²SCAN+rVV10 single point on a slab in our DFT code, with a search for lower electronic states, 2 runs (74 to 78 atoms): 125 to 491 s each on 16 vCPUs (AMD EPYC, Intel Xeon).", "optB88-vdW single point on a slab in our DFT code, with a search for lower electronic states, 2 runs (74 to 78 atoms): 40 to 131 s each on 16 vCPUs (AMD EPYC, Intel Xeon).", "RPBE single point on a slab in our DFT code, with a search for lower electronic states, 2 runs (74 to 78 atoms): 33 to 102 s each on 16 vCPUs (AMD EPYC, Intel Xeon).", "rev-vdW-DF2 force constants of an adsorbate by finite differences in our DFT code (78 atoms): 582 s on 16 vCPUs (Intel Xeon)."]}